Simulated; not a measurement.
{"step": "Hf(NH2)CpCl3* → Hf(NH2)CpCl2* + Cl*", "abbreviations": {"Cp": "cyclopentadienyl, C5H5"}, "face": "HfN(100)", "about": "Part of a network of reactions for the thermal atomic layer deposition of HfN on itself. The slab was cut from the crystal at rev-vdW-DF2's lattice (a = 4.529 Å), and is 6.9 Å thick, with its lowest 50% of atoms held and Hf and N outermost. In rev-vdW-DF2 it had the lowest surface energy of 6 endings with the film's own formula, of 6 low-index faces that aren't polar, each in its smallest cell. In rev-vdW-DF2's tests of this slab with Cl, CO and an adatom, a finer k-mesh than the energies' moved an energy of adsorption by up to 0.02 eV (1.1%), a wider cell (where the site was the same) by 0.01 eV (0.6%), and more held layers by 0.07 eV (3.0%), where the percentages are of those energies' mean size. Its low work function can bring the program's warning of density in the vacuum, but 7.5 Å more vacuum moved the energies of NH₃, NH₂ and Br by at most 0.001 eV (0.1% of their binding). Vibrations are taken on a rigid slab, so by the reduced mass the stretch of a bond to one of its N, other than H's, can be a quarter or more too low.", "method": "Plane-wave PAW DFT in our DFT code. rev-vdW-DF2 made the structures and vibrations, from starts that learned potentials proposed, and r²SCAN+rVV10, optB88-vdW and RPBE are single points on those structures. optB88-vdW is close kin to rev-vdW-DF2, so their agreement shows little, and RPBE has no dispersion, so it binds large fragments too weakly. A star marks what is adsorbed. Each fragment is alone in its cell on a clean face, where a film that grows is crowded and rough. Energies are electronic, with no zero-point energy unless they say so. The slab is Hf60N60, with its lowest 60 atoms held, in a cell of 1.54 nm² by 25 Å, with a dipole correction. Its k-mesh is 2×2 shifted for structures and 3×3 shifted for energies, which are extrapolated from a Gaussian smearing of 0.2 eV. Each energy had a search for lower electronic states. rev-vdW-DF2's also tested for a magnet, and the other methods have spin only where it found one. Wavenumbers are with the slab held still, so by the reduced mass the stretch of a bond to one of its atoms is too low, by up to about half where that atom is much the lighter. Reactants and products are each at their lowest found, and apart, from runs that aren't among those timed here. Atoms count as bonded within 1.22 times the sum of their covalent radii plus 0.1 Å, and hollows of different stacking aren't told apart.", "search": "The learned potential PET-MAD began 18 scans and 40 guesses with the bonds half made, and refined the lowest, which it also tried at 24 other places. Another learned potential climbed from 32 copies of the lowest tops. DFT tried 3 of the lowest paths, and a lower one may exist. Moves between sites and conformers are taken to be faster than the step. One calculator jumped between all these structures, which is the likely cause of any warning on its trajectory's energy.", "known_errors": ["Against 15 barriers of small molecules on Ru, Rh, Ir and NiAl, derived from measurements (three are those of functionals that match molecular beams, one of them RPBE), the mean absolute error was 0.41 eV (46% of the mean size) in rev-vdW-DF2, 0.50 (55%) in r²SCAN+rVV10, 0.35 (39%) in optB88-vdW and 0.16 (18%) in RPBE. On average rev-vdW-DF2 put the 7 from the gas 0.56 eV (77%) too low, the 5 splittings on the surface 0.29 eV (31%) too low and the 3 recombinations 0.28 eV (22%) too high. In rev-vdW-DF2, 29 differences between them of over 0.2 eV (0.87 on average) were 58% off, and 86% had the right sign. So rev-vdW-DF2 missed our pass mark (0.2 eV and 25%, with differences under 50% off and 85% right in sign). RPBE met it. Trends between faces are barely tested. No measured case had a halogen, a precursor or a large ligand, or was on Mo or a silicide.", "In all 26 whole reactions that were checked against tabulated enthalpies (of metal halides, carbonyls and RuO₄), all four methods put the way from the gaseous precursor to the film too far uphill, by a mean 1.6 to 1.9 eV a molecule (47% to 57% of the mean size). Their spread doesn't show this error, and how it's shared among the steps is unknown.", "A random 162 steps were searched again on PET-MAD alone, about three times as hard and from another seed. In rev-vdW-DF2 its top was over 0.1 eV lower (about 14% of a typical barrier) in 24, and that much higher in 11. Only 10 of the lower ones were converged saddles that lead to the products, and those were at most 0.5 eV lower.", "As a test of the program alone, VASP made r²SCAN+rVV10 single points on the same structures for 1099 steps of smaller fragments without spin. Its barriers differed from our DFT code's by a mean 0.004 eV (0.6% of their mean size), and by at most 0.03."], "outcome": "The top is a saddle that was converged on DFT's forces, with a negative curvature along its mode. DFT relaxations from its two sides gave the structures before and after it. Those could stop at 0.05 eV/Å, so either may be a shelf and no true minimum.", "top_above_the_reactants_eV": {"rev-vdW-DF2": 0.46, "r²SCAN+rVV10": 0.44, "optB88-vdW": 0.45, "RPBE": 0.58, "range": "0.14 eV, 29% of their mean size (0.02 eV without RPBE)"}, "reaction_energy_eV": {"rev-vdW-DF2": -0.58, "r²SCAN+rVV10": -0.72, "optB88-vdW": -0.6, "RPBE": -0.4, "range": "0.32 eV, 56% of their mean size (0.14 eV without RPBE)", "signs": "agree"}, "rates": {"about": "By transition-state theory, at kT/h over the highest in free energy of the top and the two sides, with no tunnelling, diffusion or count of equivalent paths. Where two fragments meet, a constant is per site, and is to be multiplied by both coverages. The adsorbate's atoms vibrate harmonically on a rigid slab, with imaginary modes and those under 50 cm⁻¹ raised to that, which understates the entropy of what is loosely bound.", "°C": [200, 300, 400], "forward": {"rev-vdW-DF2_zero_point_change_to_the_top_eV": 0.0, "rev-vdW-DF2_prefactor_over_the_top_at_300_°C_per_s": "1.3e+12", "log10_rate_constant_per_s": {"rev-vdW-DF2": [7.3, 8.1, 8.7], "r²SCAN+rVV10": [7.5, 8.3, 8.9], "optB88-vdW": [7.3, 8.2, 8.8], "RPBE": [6.0, 7.1, 7.8], "range": [1.5, 1.2, 1.1], "range_without_RPBE": [0.2, 0.2, 0.2]}}, "backward": {"rev-vdW-DF2_zero_point_change_to_the_top_eV": 0.02, "rev-vdW-DF2_prefactor_over_the_top_at_300_°C_per_s": "2.2e+12", "log10_rate_constant_per_s": {"rev-vdW-DF2": [1.1, 3.0, 4.4], "r²SCAN+rVV10": [-0.2, 2.0, 3.5], "optB88-vdW": [0.9, 2.9, 4.3], "RPBE": [1.7, 3.6, 4.9], "range": [1.9, 1.6, 1.4], "range_without_RPBE": [1.3, 1.0, 0.9]}}}, "in_rev-vdW-DF2": {"apart": {"Hf(NH2)CpCl3*": "Hf to 1 Hf; Cl to 1 Hf (×3); N to 1 Hf", "Hf(NH2)CpCl2*": "Hf to 4 Hf and 1 N; C to 1 Hf; Cl to 1 Hf (×2); N to 1 Hf", "Cl*": "Cl to 1 Hf"}, "along_the_path": {"before": {"eV_against_the_top_on_the_structures_mesh": -0.45, "parting_Hf1–Cl13_Å": 2.53, "bonded": "Hf to 1 Hf; Cl to 1 Hf (×3); N to 1 Hf"}, "top": {"eV_against_the_top_on_the_structures_mesh": 0.0, "parting_Hf1–Cl13_Å": 3.18, "bonded": "Hf to 4 Hf and 1 N; Cl to 1 Hf (×2); Cl to 2 Hf; N to 1 Hf"}, "after": {"eV_against_the_top_on_the_structures_mesh": -1.11, "parting_Hf1–Cl13_Å": 5.3, "bonded": "Hf to 4 Hf and 1 N; C to 1 Hf; Cl to 1 Hf (×3); N to 1 Hf"}}, "at_the_top": {"bonds_to_the_slab_Å": {"Hf1–N(s)": [2.4], "Hf1–Hf(s)": [3.4, 3.42, 3.59, 3.59], "Cl12–Hf(s)": [2.55], "Cl13–Hf(s)": [2.59, 3.11], "Cl14–Hf(s)": [2.58], "N15–Hf(s)": [2.21]}, "own_bonds_Å": {"Hf1–C2": 2.55, "Hf1–C4": 2.5, "C2–C4": 1.43, "Hf1–C6": 2.53, "C4–C6": 1.42, "Hf1–C8": 2.61, "C6–C8": 1.42, "Hf1–C10": 2.64, "C2–C10": 1.41, "C8–C10": 1.41, "Hf1–Cl12": 2.62, "Hf1–Cl14": 2.54, "Hf1–N15": 2.23}, "bader_charge_e": -1.21, "bader_charges_e": {"Hf1": 2.04, "C2": -0.17, "C4": -0.15, "C6": -0.14, "C8": -0.13, "C10": -0.11, "Cl12": -0.71, "Cl13": -0.75, "Cl14": -0.7, "N15": -1.3}, "work_function_eV": {"clean": 2.87, "with_it": 3.18}, "d_band_centre_of_the_bonded_atoms_when_clean_eV": 1.44, "largest_move_of_a_slab_atom_Å": 0.24, "wavenumbers_cm-1": "84i 46 54 71 79 92 104 119 130 137 170 206 214 231 239 243 250 257 276 415 475 499 592 598 707 736 791 801 815 833 836 885 913 1008 1016 1057 1061 1132 1249 1365 1371 1432 1435 1487 3127 3141 3153 3157 3174 3312 3420", "structure_Å": "Hf1 0.00 0.00 2.63; C2 1.26 1.03 4.59; H3 2.03 1.76 4.39; C4 -0.13 1.31 4.75; H5 -0.60 2.28 4.66; C6 -0.80 0.09 5.03; H7 -1.86 -0.04 5.18; C8 0.18 -0.94 5.06; H9 -0.02 -2.00 5.21; C10 1.44 -0.35 4.81; H11 2.39 -0.88 4.78; Cl12 -2.36 1.14 2.50; Cl13 0.75 3.08 2.33; Cl14 -1.36 -2.15 2.55; N15 1.66 -1.42 2.20; H16 1.44 -2.38 2.48; H17 2.54 -1.18 2.67; Hf(s) -2.12 1.12 -0.04; Hf(s) 1.04 1.92 0.03; Hf(s) -1.32 -2.02 -0.03; Hf(s) 1.81 -1.22 0.00; N(s) -0.16 -0.04 0.24; Hf(s) 0.24 4.96 -0.09"}}, "notes": ["Whatever has over nine atoms other than H is in a wider cell than the rest. Each energy is taken against its own cell's clean slab."], "run_times": ["a search for a fragment's poses with the learned potential PET-MAD (137 atoms): 967 s on 16 vCPUs (AMD EPYC).", "a search for a step's saddles with the learned potential PET-MAD (137 atoms): 1,001 s on 16 vCPUs (AMD EPYC).", "rev-vdW-DF2 search for a saddle and its ends in our DFT code, with the learned potential PET-MAD choosing the steps, 2 runs (137 atoms): 2,566 to 6,627 s each on 16 vCPUs (AMD EPYC, Intel Xeon).", "rev-vdW-DF2 relaxation of a slab in our DFT code (120 atoms): 125 s on 16 vCPUs (AMD EPYC).", "a run of our DFT code that needed more memory, 2 runs (120 to 137 atoms): 276 to 1,107 s each on 16 vCPUs (AMD EPYC, Intel Xeon).", "rev-vdW-DF2 single point on a slab in our DFT code, with a search for lower electronic states, 2 runs (120 to 137 atoms): 677 to 928 s each on 32 vCPUs (AMD EPYC).", "r²SCAN+rVV10 single point on a slab in our DFT code, with a search for lower electronic states, 2 runs (120 to 137 atoms): 899 to 1,019 s each on 16 vCPUs (Intel Xeon).", "optB88-vdW single point on a slab in our DFT code, with a search for lower electronic states, 2 runs (120 to 137 atoms): 162 to 219 s each on 16 vCPUs (AMD EPYC).", "RPBE single point on a slab in our DFT code, with a search for lower electronic states, 2 runs (120 to 137 atoms): 162 to 470 s each on 16 vCPUs (AMD EPYC, Intel Xeon).", "rev-vdW-DF2 single point on a slab in our DFT code, with a search for lower electronic states (120 atoms): 70 s on 16 vCPUs (AMD EPYC).", "searches for saddles and their ends with a learned potential, and not DFT (137 atoms): 33 s on one shared H100.", "rev-vdW-DF2 force constants of an adsorbate by finite differences in our DFT code, 3 runs (137 atoms): 1,684 to 5,138 s each on 16 vCPUs (AMD EPYC, Intel Xeon)."]}